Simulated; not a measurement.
{"formula": "HfRh", "space_group": "Pm-3m", "property": "relaxed structure and ground state", "method": {"name": "rev-vdW-DF2", "program": "VASP 6.6.1", "in_general": "The crystal is relaxed with density functional theory in VASP, a plane-wave PAW code, using rev-vdW-DF2, a nonlocal van der Waals functional, with spin. DFT starts from a learned potential's guess (PET-MAD or PET-OMat) where that lies near the starting structure, and from the starting structure too where the guess goes far. A few collinear magnetic orders are tried wherever a moment survives, and the relaxation keeps the starting symmetry unless such an order lowers it. All this is at 0 K, for perfectly ordered crystals, without zero-point energy, spin–orbit coupling or a Hubbard U. VASP gives the energies, forces and stresses, and our own optimiser moves the atoms and the cell, with the stress corrected for the finite cutoff."}, "structure": {"cell": {"a": 3.248}, "sites": [["Hf", "1a", 0, 0, 0], ["Rh", "1b", 0.5, 0.5, 0.5]], "relaxed_in": "rev-vdW-DF2", "starting_structure": "a measured one from the Crystallography Open Database", "before_relaxation": {"space_group": "Pm-3m", "cell": {"a": 3.227}, "sites": [["Hf", "1a", 0, 0, 0], ["Rh", "1b", 0.5, 0.5, 0.5]]}}, "values": {"volume_Å3_per_atom": 17.13, "density_g_per_cm3": 13.64, "formation_energy_eV_per_atom": -0.843, "band_gap_eV": 0.0, "magnetic_order": "none"}, "measured": ["Measured at an unlisted temperature: a = 3.227 Å (Zeitschrift für Metallkunde 55, 704, 1964; COD 1522742). The relaxed volume is 2.0% larger."], "notes_on_the_results": {"notes": ["Relaxed HfRh: space group Pm-3m, 2 atoms in the primitive cell, 17.13 Å³ per atom, 13.64 g/cm³", "Neighbours: Hf has 8 Rh at 2.81 Å and 6 Hf at 3.25 Å. Rh has 8 Hf at 2.81 Å and 6 Rh at 3.25 Å.", "Formation energy: −0.843 eV per atom, from hcp Hf (space group P6_3/mmc) and fcc Rh (space group Fm-3m).", "Magnetism: no moments. No lower state came from starting with parallel or opposed spins.", "Band gap (rev-vdW-DF2): none, so it is a metal. The density of states at the Fermi level, averaged over about 0.1 eV, is 0.93 per eV per atom."]}, "run_times": {"this_calculation": ["VASP, rev-vdW-DF2 single point, 7 runs (light settings): from 14 s (2 atoms, 1,024 k-points) to 56 s (4 atoms, 512 k-points, spin-polarised) on 16 vCPUs, summing to 3.8 min.", "The learned potential PET-OMat, finite-difference Hessian to precondition DFT's relaxation, 2 runs (2 atoms): 8 s each on 4 vCPUs (AMD EPYC).", "VASP, rev-vdW-DF2 relaxation, 2 runs (2 atoms, 3 steps): 36 s (1,372 k-points) and 59 s (3,456 k-points) on 16 vCPUs.", "VASP, rev-vdW-DF2 single point with band energies (2 atoms, 1,372 k-points, bands at 140 k-points): 25 s on 16 vCPUs (AMD EPYC).", "Together these used 94 vCPU-minutes."]}}